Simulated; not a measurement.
{"formula": "Ca2Pd2Ge3", "space_group": "Cmcm", "property": "optical response and colour of a metal", "method": {"name": "r²SCAN", "program": "dft", "known_error": "In our tests on 21 metals, its reflectance near 633 nm missed the measured one by 4 percentage points in the median, but by 19 to 28 in copper, TiN and AuAl₂, and in an earlier test by 38 in VN."}, "notes": ["The spectrum is that of independent particles, without local fields or spin–orbit coupling. The free electrons' damping isn't calculated, but taken as 0.1 eV. The transitions between bands are smeared by 0.1 eV, and their lifetimes, which would smooth peaks and dips, are left out.", "A reflectance is a flat surface's at normal incidence, and the colour is that of its mirror reflection in daylight. They and ε are means over polarisations. The film is free-standing and has that mean ε, and the sunlight is AM1.5G. The sphere is far smaller than the wavelength, and a value for a range is a mean over photon energy. The dip is the lowest clear local minimum from 390 to 750 nm, and its place is only rough.", "The lowest plasmon is taken as the first energy at which ε₁ rises through zero with an ε₂ under 2, or under 5 if that zero is sharp. The strongest peak of energy loss can lie far higher. Over 8 eV ε₁ often grazes zero, so the plasmon can be many eV wide, and another zero could have counted. Its energy hasn't been tested against measurement."], "structure": {"cell": {"a": 4.255, "b": 18.079, "c": 7.143}, "sites": [["Ca", "4c", 0, 0.0596, 0.25], ["Ca", "4c", 0, 0.8433, 0.25], ["Pd", "8f", 0, 0.3065, 0.5502], ["Ge", "4c", 0, 0.2269, 0.25], ["Ge", "8f", 0, 0.4393, 0.0742]], "relaxed_in": "r²SCAN", "starting_structure": "a calculated one from the Alexandria database"}, "values": {"unscreened_plasma_energy_of_free_electrons_eV": 3.05, "least_unscreened_plasma_energy_over_polarisations_eV": 2.23, "polarisation_of_plasmon_and_onset": "along a", "lowest_plasmon_eV": 13.83, "interband_onset_eV": null, "reflectance_percent": {"450 nm": 44, "550 nm": 43, "633 nm": 45, "650 nm": 46}, "permittivity_at_633_nm": {"ε1": 2.5, "ε2": 15}, "dip_in_reflectance": {"wavelength_nm": 500, "reflectance_percent": 41}, "interband_ε2": {"0.5 eV": 25, "0.75 eV": 21, "1 eV": 19, "1.25 eV": 17, "1.5 eV": 19, "2 eV": 14, "3 eV": 13, "5 eV": 6.9}, "colour_CIELAB": {"L*": 71, "a*": 2, "b*": -1, "C*": 3}, "sunlight_absorbed_by_an_opaque_piece_percent": 52, "daylight_through_a_10_nm_film_percent": 31, "width_of_hyperbolic_range_eV": 0.0, "absorption_of_a_small_sphere_in_water_um2_per_um3": {"400 to 700 nm": 15, "700 to 1350 nm": 6.8}, "mean_interband_ε2_from_800_to_2500_nm": 20}, "ground_state": {"method": "r²SCAN", "program": "dft", "energy_above_hull_meV_per_atom": 32, "magnetic_order": "none"}, "notes_on_the_results": {"notes": ["The free electrons' plasma energy is 3.05 eV (3.9 along a, 2.2 along b and 2.8 along c). The plasmon is given for light polarised along a, where the crystal conducts best. That polarisation's ε₁ first rises through zero at 1.28 eV, but with an ε₂ of 12 that is too damped to count as a plasmon. The lowest zero that is sharp, or has little loss, is the plasmon at 13.83 eV.", "For light polarised along a, the ε₂ of the transitions between bands is already over 1 at 0.3 eV, the lowest energy that is looked at, so no onset is given. A clear window, in which it stays under 1 just above the plasmon, is looked for only where the plasmon lies under 5 eV.", "At 633 nm, by axis, ε is 3.1 + 8.9i along a, 3.2 + 16i along b and 1.3 + 20i along c. Depending on the polarisation, it reflects 35% along a, 47% along b and 53% along c, a contrast of 18 points.", "The absorption of a small sphere of it in water has no strong, clear peak between 0.5 and 5 eV, but rises to 68 μm² per μm³ by 5 eV. The sphere's plasmon needs ε₁ near −3.5 and a small ε₂.", "From 2.69 eV to 4.11 eV, ε₁ is negative for one polarisation and positive for another, and that is the widest of several such stretches. But to count as hyperbolic it has to be larger in size than ε₂ in both, and no such range is 0.05 eV wide. Within that stretch it comes nearest at 3.24 eV, where ε is 4.0 + 8.8i along a, −0.97 + 17i along b and −3.8 + 11i along c."]}, "run_times": {"this_property": ["r²SCAN single point with independent-particle optics (14 atoms, 240 k-points, 120-point k-mesh for the optics, 220 bands, k·p interpolation between the k-points): 3.1 min on 4 vCPUs (AMD EPYC)."]}}